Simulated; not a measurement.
{"formula": "Y6Se3S2", "space_group": "C2/m", "property": "relaxed structure and formation energy", "method": {"name": "r²SCAN", "program": "dft", "known_error": "On compounds other than oxides and halides in our tests, it missed measured formation enthalpies by 0.06 eV per atom and volumes by 1.6% on average. Its competing phases and elements may have used any of our builds. Put on one zero, their energies agreed within 0.13 meV per atom in nine of ten, but about one magnetic run in fifty ended in another state."}, "notes": ["A learned potential took the relaxation's first steps, and DFT finished it. No distortion of lower symmetry was looked for, except any that an order of spins or orbitals brings, so the crystal may be unstable against one.", "The hull is built from a list of measured and predicted phases of these elements, in the same method. Most of those were relaxed by a learned potential and then loosely by DFT, which in a few left the potential's cell as it was.", "In our tests the cohesive energies of 22 transition metals missed by 0.4 eV per atom on average, and a compound carries its elements' errors in proportion.", "The states at the Fermi level are averaged over about 0.1 eV.", "A label such as Y1 counts that element's sites, in the structure's order.", "The formation energy is relative to hcp Y (ferromagnetic in r²SCAN, unlike the real metal; the moments lower that metal by about 40 meV per Y atom), trigonal Se and orthorhombic S₈."], "values": {"formation_energy_eV_per_atom": -1.926, "energy_above_hull_meV_per_atom": 7, "cohesive_energy_eV_per_atom": 5.4, "band_gap_eV": 0.0, "states_at_fermi_level_per_eV_per_atom": 0.44, "unenhanced_sommerfeld_coefficient_mJ_per_K2_per_mol_of_atoms": 1.05, "density_g_per_cm3": 5.22, "volume_Å3_per_atom": 24.14, "magnetic_order": "none", "dimensions_of_bonding": 3, "is_polar": false, "nearest_neighbours_Å": {"Y–S": 2.72, "Y–Se": 2.86}, "neighbours": {"Y1": "2 S at 2.72 Å and 3 Se (1 at 2.86 and 2 at 2.90 Å) [YS₂Se₃ square pyramid]", "Y2": "2 S at 2.72 Å and 3 Se (1 at 2.86 and 2 at 2.90 Å) [YS₂Se₃ square pyramid]", "Se1": "6 Y (2 at 2.86 and 4 at 2.90 Å)", "Se2": "6 Y (2 at 2.86 and 4 at 2.90 Å)", "S": "6 Y at 2.72 Å"}, "shortest_distances_of_other_pairs_Å": {"Y–Y": 3.74}, "lowest_mixture_of_other_formulas": [{"formula": "Y2SeS", "space_group": "R-3m", "share_of_atoms": 0.727, "formation_energy_eV_per_atom": -2.153, "structure_is_from": "Alexandria"}, {"formula": "Y3Se2", "space_group": "R-3m", "share_of_atoms": 0.227, "formation_energy_eV_per_atom": -1.616, "structure_is_from": "Alexandria"}, {"formula": "Y", "share_of_atoms": 0.045}], "energy_above_that_mixture_meV_per_atom": 7}, "structure": {"cell": {"a": 6.842, "b": 11.834, "c": 6.943, "beta": 109.18}, "sites": [["Y", "4i", 0.2391, 0, 0.7315], ["Y", "8j", 0.2446, 0.3312, 0.7294], ["Se", "2a", 0, 0, 0], ["Se", "4g", 0, 0.3327, 0], ["S", "4h", 0, 0.1661, 0.5]], "relaxed_in": "r²SCAN", "before_relaxation": {"source": "a guess, made by putting other elements into another crystal's structure, and relaxing or resizing it with learned potentials", "space_group": "C2/m", "cell": {"a": 6.85, "b": 11.855, "c": 6.943, "beta": 109.24}, "sites": [["Y", "4i", 0.2489, 0, 0.7288], ["Y", "8j", 0.2389, 0.3365, 0.7269], ["Se", "2a", 0, 0, 0], ["Se", "4g", 0, 0.3304, 0], ["S", "4h", 0, 0.1664, 0.5]]}}, "notes_on_the_results": {"notes": ["Through its 3 Se and 2 S, each Y shares edges with 8 Y, and corners with 9 Y (Y–S/Se–Y 87 to 180°).", "Another structure of this formula, one from Alexandria in space group R-3m, lies 7 meV per atom above the crystal.", "The relaxed crystal is itself among the listed phases, one built by analogy with a form of Y₆C₃S₂.", "No lower state came from starting with parallel or opposed spins."]}, "run_times": {"relaxation_and_ground_state": ["The learned potential PET-MAD, first guess at the structure, which DFT may not use (11 atoms): 6 s on 4 vCPUs (Intel Xeon).", "r²SCAN single point, 3 runs (11 atoms): from 16 s (5×5×5 k-mesh, light settings) to 23 s (32 k-points, spin-polarised) on 4 vCPUs (AMD EPYC), summing to 55 s.", "r²SCAN single point, 9 runs: from 7 s (11 atoms, 5×5×5 k-mesh, spin-polarised, light settings) to 20 s (22 atoms, 75 k-points, spin-polarised, light settings) on 16 vCPUs (AMD EPYC), summing to 1.8 min.", "r²SCAN relaxation (11 atoms, 160 k-points, 5 steps): 15 s on 16 vCPUs (AMD EPYC).", "r²SCAN single point with band energies (11 atoms, 192 k-points, bands at 222 k-points): 16 s on 16 vCPUs (AMD EPYC).", "Together these used 41 vCPU-minutes."]}}